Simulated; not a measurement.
{"formula": "Ba6Sr5", "space_group": "Immm", "property": "a calculation that gave no result", "of": {"calculation": "the analysis of the shells"}, "method": {"name": "the analysis of the shells, for the crystal as relaxed in r²SCAN", "program": "dft"}, "caution": "The crystal's structure or ground state is in some doubt; see the notes after the results.", "structure": {"cell": {"a": 7.014, "b": 11.261, "c": 17.628}, "sites": [["Ba", "4g", 0, 0.3122, 0], ["Ba", "8l", 0, 0.1971, 0.3533], ["Sr", "2b", 0, 0.5, 0.5], ["Sr", "4i", 0, 0, 0.1397], ["Sr", "4j", 0.5, 0, 0.2825]], "relaxed_in": "r²SCAN", "starting_structure": "a calculated one from the Alexandria database"}, "ground_state": {"method": "r²SCAN", "program": "dft", "energy_above_hull_meV_per_atom": 55, "magnetic_order": "antiferromagnetic"}, "notes_on_the_results": {"notes": ["The DFT code has no result, since this run didn't finish.", "The remaining notes are on the crystal's structure and ground state.", "Only some starts reach its moments, and DFT often gives such a metal moments that the real one lacks, so this one's may not be real.", "In its magnetic order, a distortion strains the crystal by up to 0.2% and shifts atoms by up to 0.05 Å, which is averaged out in the structure that is given."]}, "run_times": {"this_calculation": ["r²SCAN single point with density of states, with its SCF unconverged, 2 runs (44 atoms, 4×4×4 k-mesh, 7×7×7 k-mesh for the density of states, spin-polarised): 2.2 to 3.1 h each on 32 vCPUs (Intel Xeon).", "r²SCAN single point with density of states, out of memory (44 atoms, 4×4×4 k-mesh, 7×7×7 k-mesh for the density of states, spin-polarised): 6 s on 32 vCPUs (Intel Xeon).", "Together these used 167 vCPU-hours."]}}